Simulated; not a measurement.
{"formula": "NbGe2", "space_group": "Fddd", "property": "relaxed structure and formation energy", "method": {"name": "r²SCAN", "program": "dft", "known_error": "On alloys and other crystals with few anions or none in our tests, it missed measured formation enthalpies by 0.05 eV per atom and volumes by 1.5% on average. Its competing phases and elements may have used one too. Put on one zero, their energies agreed within 0.13 meV per atom in nine of ten, but about one magnetic run in fifty ended in another state."}, "notes": ["A learned potential took the relaxation's first steps, and DFT finished it. No distortion of lower symmetry was looked for, except any that an order of spins or orbitals brings, so the crystal may be unstable against one.", "The hull is built from a list of measured and predicted phases of these elements, in the same method. Most of those were relaxed by a learned potential and then loosely by DFT, which in a few left the potential's cell as it was.", "In our tests the cohesive energies of 22 transition metals missed by 0.4 eV per atom on average, and a compound carries its elements' errors in proportion.", "The states at the Fermi level are averaged over about 0.1 eV.", "The formation energy is relative to bcc Nb and diamond Ge."], "structure": {"origin_choice": 2, "cell": {"a": 4.989, "b": 8.879, "c": 8.841}, "sites": [["Nb", "8a", 0.125, 0.125, 0.125], ["Ge", "16f", 0.125, 0.4688, 0.125]], "relaxed_in": "r²SCAN", "before_relaxation": {"source": "a calculated one from the Alexandria database", "space_group": "Fddd", "origin_choice": 2, "cell": {"a": 5.038, "b": 8.897, "c": 8.914}, "sites": [["Nb", "8a", 0.125, 0.125, 0.125], ["Ge", "16f", 0.125, 0.4664, 0.125]]}}, "values": {"formation_energy_eV_per_atom": -0.291, "energy_above_hull_meV_per_atom": 38, "cohesive_energy_eV_per_atom": 5.02, "band_gap_eV": 0.0, "states_at_fermi_level_per_eV_per_atom": 0.34, "unenhanced_sommerfeld_coefficient_mJ_per_K2_per_mol_of_atoms": 0.8, "density_g_per_cm3": 8.08, "volume_Å3_per_atom": 16.32, "magnetic_order": "none", "dimensions_of_bonding": 3, "is_polar": false, "nearest_neighbours_Å": {"Ge–Ge": 2.6, "Nb–Ge": 2.67}, "neighbours": {"Nb": "10 Ge (4 at 2.67, 4 at 2.85 and 2 at 3.05 Å) and 4 Nb at 3.37 Å", "Ge": "5 Ge (2 at 2.60, 1 at 2.77 and 2 at 3.00 Å) and 5 Nb (2 at 2.67, 2 at 2.85 and 1 at 3.05 Å)"}, "lowest_mixture_of_other_formulas": [{"formula": "Nb5Ge3", "space_group": "I4/mcm", "share_of_atoms": 0.533, "formation_energy_eV_per_atom": -0.555, "structure_is_from": "Alexandria"}, {"formula": "Ge", "share_of_atoms": 0.467}], "energy_above_that_mixture_meV_per_atom": 5}, "measured": ["Measured on NbGe2 (P6222): Sommerfeld coefficient 2.45 mJ/(K² mol of atoms) (by heat capacity, on a single crystal).", "Measured on NbGe2 (P6222): band gap 0 eV (a metal, no gap).", "Measured on NbGe2 (CrSi2 type, P6222): density 8.295 g/cm³ (X-ray density).", "Measured on NbGe2 (CrSi2 type, P6222): density 8.2 g/cm³ (x-ray density).", "Measured on NbGe2 (hexagonal, P6222): formation enthalpy -0.301 eV/atom (298 K, derived from disproportionation temperature and thermodynamic data).", "Measured on NbGe2 (P6222): formation enthalpy -20.8 kcal/mol (298 K)."], "notes_on_the_results": {"notes": ["The crystal lies 38 meV per atom above another structure of this formula, one from the Materials Project in space group P6_222. That structure has a formation energy of −0.329 eV per atom and 16.2 Å³ per atom, and is listed with 9 atoms in its primitive cell. On its own mesh of k-points, that structure's gap is zero in r²SCAN.", "No lower state came from starting with parallel spins."]}, "run_times": {"relaxation_and_ground_state": ["The learned potential PET-MAD, first guess at the structure, which DFT may not use (6 atoms): 12 s on 4 vCPUs (AMD EPYC).", "r²SCAN single point, 5 runs (6 atoms): from 7 s (7×7×7 k-mesh, light settings) to 14 s (864 k-points) on 4 vCPUs (AMD EPYC), summing to 53 s.", "r²SCAN relaxation (6 atoms, 360 k-points, 6 steps): 17 s on 4 vCPUs (AMD EPYC).", "r²SCAN single point with band energies (6 atoms, 8×8×8 k-mesh, bands at 367 k-points): 8 s on 16 vCPUs (AMD EPYC).", "Together these used 7.6 vCPU-minutes."]}}